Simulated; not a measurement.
{"formula": "SrTiTeO6", "space_group": "P-31c", "property": "lattice thermal conductivity", "of": {"temperature_K": 600}, "method": {"name": "the phonons' Boltzmann equation with three-phonon, four-phonon and isotope scattering, and wave-like tunnelling between branches, on forces from r²SCAN", "program": "The DFT code, phono3py 4.13 and FourPhonon 1.3, with our own scripts for the force constants", "known_error": "In our test of r²SCAN near 300 K on 44 crystals that are bonded in three dimensions, it lay typically 13% above single crystals' measured values and 50% above polycrystals', and one in ten was off by a factor of 2."}, "notes": ["The crystal is taken as perfectly ordered, and any mixing of its elements on one kind of site, as in a solid solution, would usually lower the conductivity, and greatly if their masses differ widely.", "The conductivity is a mean over directions, for the perfect lattice as it is at 0 K, whether or not that survives to this temperature.", "The force constants were fitted to the forces in 78 randomly displaced supercells, with Born charges found by perturbation theory with r²SCAN.", "The strongest bonds set the cubic forces' share, which says little of a loosely held atom.", "The carriers' medians are weighted by the heat that each mode carries, and that of the free path needn't be the product of the other two. These medians follow whichever modes still carry the heat, so more scattering can raise them.", "Branches are counted from the lowest at each wavevector.", "The phonons' mesh has 405 wavevectors, and a listed mode's share of the heat is that of all its equivalent wavevectors together. The modes nearest Γ also stand for the longer waves that the mesh misses, so their shares, and those of the lowest frequencies, depend on the mesh.", "Tunnelling between branches is in the conductivity, and is left out of the shares of the heat and of the medians.", "Wavevectors q are in the reciprocal axes of the conventional cell.", "The values leave out spin–orbit coupling.", "The remaining notes are on the crystal's structure and ground state.", "In a wide-gap oxide of Ti, V, Nb, Ta, Mo or W, the gap in r²SCAN is typically 0 to 15% below the measured edge of absorption, by our tests."], "structure": {"cell": {"a": 5.198, "c": 10.709}, "sites": [["Sr", "2b", 0, 0, 0], ["Ti", "2c", "1/3", "2/3", 0.25], ["Te", "2d", "2/3", "1/3", 0.25], ["O", "12i", 0.006, 0.3852, 0.649]], "relaxed_in": "r²SCAN", "starting_structure": "a calculated one from the Alexandria database"}, "values": {"conductivity_W_per_m_K": 3.0, "conductivity_by_axis_W_per_m_K": {"a": 3.5, "b": 3.5, "c": 2.0}, "isotopically_pure_conductivity_W_per_m_K": 3.0, "conductivity_in_100_nm_grains_W_per_m_K": 2.5, "conductivity_by_axis_within_one_100_nm_grain_W_per_m_K": {"a": 3.0, "b": 3.0, "c": 1.6}, "frequency_below_which_heat_is_carried_in_100_nm_grains_cm-1": {"50%": 70, "90%": 245}, "percent_of_heat_by_the_lowest_three_branches_in_100_nm_grains": 57, "lattice_thermal_diffusivity_mm2_per_s": 1.1, "isochoric_heat_capacity_MJ_per_m3_K": 2.73, "heat_carriers": {"median_free_path_nm": 12, "median_speed_km_per_s": 2.9, "median_lifetime_ps": 4.1, "percent_of_heat_capacity_that_carries_half_the_heat": 1.3}, "frequency_below_which_heat_is_carried_cm-1": {"50%": 63, "90%": 186}, "percent_of_heat_by_frequency_cm-1": {"0 to 50": 25, "50 to 100": 52, "100 to 150": 8, "150 to 200": 6, "200 to 250": 1, "250 to 300": 2, "300 to 350": 3, "over 350": 4}, "percent_of_heat_by_branch": {"1": 17, "2": 21, "3": 25, "4": 7, "5": 8, "6": 4, "7 to 54": 19}, "modes_that_carry_the_most_heat": [{"branch": 3, "at": "q = (1/9, 0, 0)", "equivalent_wavevectors": 6, "frequency_cm-1": 57, "speed_km_per_s": 6.7, "lifetime_ps": 10, "percent_of_heat": 8.4}, {"branch": 3, "at": "q = (1/9, 0, 1/5)", "equivalent_wavevectors": 12, "frequency_cm-1": 62, "speed_km_per_s": 6.1, "lifetime_ps": 5.7, "percent_of_heat": 6.3}, {"branch": 2, "at": "q = (1/9, 0, 1/5)", "equivalent_wavevectors": 12, "frequency_cm-1": 33, "speed_km_per_s": 3.6, "lifetime_ps": 10, "percent_of_heat": 4.2}, {"branch": 1, "at": "q = (1/9, 0, 1/5)", "equivalent_wavevectors": 12, "frequency_cm-1": 30, "speed_km_per_s": 3.2, "lifetime_ps": 13, "percent_of_heat": 4.1}, {"branch": 3, "at": "q = (0, 0, 1/5)", "equivalent_wavevectors": 2, "frequency_cm-1": 30, "speed_km_per_s": 4.7, "lifetime_ps": 38, "percent_of_heat": 4.0}, {"branch": 2, "at": "q = (1/9, 0, 0)", "equivalent_wavevectors": 6, "frequency_cm-1": 31, "speed_km_per_s": 3.8, "lifetime_ps": 7.7, "percent_of_heat": 2.0}, {"branch": 5, "at": "q = (1/9, 0, 2/5)", "equivalent_wavevectors": 12, "frequency_cm-1": 75, "speed_km_per_s": 4.8, "lifetime_ps": 3.1, "percent_of_heat": 1.7}, {"branch": 2, "at": "q = (2/9, −1/9, 1/5)", "equivalent_wavevectors": 6, "frequency_cm-1": 45, "speed_km_per_s": 3.0, "lifetime_ps": 14, "percent_of_heat": 1.5}], "heat_capacity_weighted_anharmonic_linewidth_percent_of_frequency": 3.9, "cubic_forces_at_classical_thermal_displacements_percent_of_harmonic": 19, "four_phonon_percent_of_heat_carrying_phonons_scattering": 9, "tunnelling_percent_of_conductivity": 15}, "ground_state": {"method": "r²SCAN", "program": "dft", "energy_above_hull_meV_per_atom": 0, "magnetic_order": "none"}, "notes_on_the_results": {"notes": ["The conductivity would be 9% higher without four-phonon scattering, and unchanged in the relaxation-time approximation.", "Our own correction for the longest sound waves, which phono3py's mesh samples poorly, gives 11% of the conductivity.", "The grains' walls are taken to scatter every phonon. The conductivity in grains includes 0.44 W/(m K) of tunnelling, which was calculated again with the walls' scattering added to the modes' widths. The values by axis within one grain include tunnelling.", "Tunnelling isn't calculated again for the mean values without four-phonon scattering and with one isotope of each element, but is held at 0.44 W/(m K).", "By the fitted force constants, the lowest optical mode at Γ is 69 cm⁻¹, moving the atoms mostly perpendicular to c, with 48% of its kinetic energy on Te, 35% on O and 17% on Ti; and the lowest mode of the waves that double the cell, at A, is 43 cm⁻¹, moving the atoms mostly perpendicular to c, with 38% of its kinetic energy on Te, 28% on O, 20% on Sr and 14% on Ti. A mode can be low because its atoms are heavy, so these shares needn't show which atom is held most loosely.", "A separate calculation of its harmonic spectrum, by frozen waves, found no imaginary mode at its own wavevectors."]}, "run_times": {"this_property": ["Drawing of randomly displaced supercells: 2 s on 4 vCPUs (Intel Xeon).", "r²SCAN single point, 42 runs: from 11 s (54 atoms, 3 k-points) to 39 s (90 atoms, 2 k-points) on 4 vCPUs (AMD EPYC), summing to 16 min.", "r²SCAN single point, 40 runs: from 7 s (54 atoms, 2×2×2 k-mesh) to 24 s (90 atoms, 2×2×2 k-mesh) on 16 vCPUs (AMD EPYC), summing to 8.4 min.", "r²SCAN DFPT permittivity and Born charges with their ground state (18 atoms, 48 k-points, further k-points of its own for the field's response): 13 s on 16 vCPUs (AMD EPYC).", "phono3py and FourPhonon, phonon Boltzmann transport with three-phonon scattering and randomly sampled four-phonon processes, after a fit of force constants to given forces (18 atoms, 405 three-phonon q-points): 3.7 min on 16 vCPUs (AMD EPYC).", "Together these used 4.4 vCPU-hours."]}}